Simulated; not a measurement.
{"formula": "CaNb2F11", "space_group": "Ibam", "property": "relaxed structure and formation energy", "method": {"name": "r²SCAN", "program": "dft", "known_error": "On oxides and halides in our tests, it missed measured formation enthalpies by 0.07 eV per atom and volumes by 1% on average. Its competing phases and elements may have used any of our builds. Put on one zero, their energies agreed within 0.13 meV per atom in nine of ten, but about one magnetic run in fifty ended in another state."}, "notes": ["A learned potential took the relaxation's first steps, and DFT finished it. No distortion of lower symmetry was looked for, except any that an order of spins or orbitals brings, so the crystal may be unstable against one.", "The hull is built from a list of measured and predicted phases of these elements, in the same method. Most of those were relaxed by a learned potential and then loosely by DFT, which in a few left the potential's cell as it was.", "In our tests the cohesive energies of 22 transition metals missed by 0.4 eV per atom on average, and a compound carries its elements' errors in proportion.", "A label such as F1 counts that element's sites, in the structure's order.", "The formation energy is relative to fcc Ca, bcc Nb and F₂ molecules.", "Our list of phases has no other structure of this formula, so none was compared.", "Without a U, r²SCAN can turn an insulating oxide or halide with moments into a metal.", "r²SCAN can give a metal moments that are too large, or that the real one lacks, and can choose the wrong order."], "caution": "Some of these results are doubtful; see the notes after them.", "values": {"formation_energy_eV_per_atom": -3.517, "energy_above_hull_meV_per_atom": 15, "cohesive_energy_eV_per_atom": 5.28, "band_gap_eV": 0.0, "states_at_fermi_level_per_eV_per_atom": 0.08, "unenhanced_sommerfeld_coefficient_mJ_per_K2_per_mol_of_atoms": 0.2, "density_g_per_cm3": 3.63, "volume_Å3_per_atom": 14.2, "magnetic_order": "ferromagnetic", "kind_of_order_is_decided_in_this_method": false, "net_moment_μB_per_formula_unit": 1.0, "dimensions_of_bonding": 3, "is_polar": false, "nearest_neighbours_Å": {"Nb–F": 1.94, "Ca–F": 2.33}, "neighbours": {"Ca": "8 F (4 at 2.33 and 4 at 2.37 Å) [CaF₈ square antiprism]", "Nb": "7 F at 1.94 to 2.08 Å", "F1": "2 Nb at 2.06 Å (180° apart)", "F2": "2 Nb at 2.05 and 2.08 Å (160° apart)", "F3": "1 Nb at 1.94 Å and 1 Ca at 2.33 Å", "F4": "1 Nb at 1.94 Å and 1 Ca at 2.37 Å"}, "lowest_mixture_of_other_formulas": [{"formula": "CaNb2F12", "space_group": "C2", "share_of_atoms": 0.643, "formation_energy_eV_per_atom": -3.552, "structure_is_by_analogy": true}, {"formula": "CaNbF7", "space_group": "Pmmn", "share_of_atoms": 0.257, "formation_energy_eV_per_atom": -3.682, "structure_is_from": "our own calculations"}, {"formula": "Nb2F5", "space_group": "Im-3m", "share_of_atoms": 0.1, "formation_energy_eV_per_atom": -3.022, "structure_is_from": "the Materials Project"}], "energy_above_that_mixture_meV_per_atom": 15}, "structure": {"cell": {"a": 7.649, "b": 9.839, "c": 10.565}, "sites": [["Ca", "4a", 0, 0, 0.25], ["Nb", "8j", 0.1352, 0.3191, 0], ["F", "4d", 0.5, 0, 0], ["F", "8j", 0.1323, 0.7163, 0], ["F", "16k", 0.0985, 0.1869, 0.134], ["F", "16k", 0.2402, 0.0756, 0.373]], "relaxed_in": "r²SCAN", "before_relaxation": {"source": "a calculated one from the Alexandria database", "space_group": "Ibam", "cell": {"a": 7.771, "b": 9.98, "c": 10.747}, "sites": [["Ca", "4a", 0, 0, 0.25], ["Nb", "8j", 0.135, 0.3189, 0], ["F", "4d", 0.5, 0, 0], ["F", "8j", 0.1325, 0.7156, 0], ["F", "16k", 0.0981, 0.186, 0.1339], ["F", "16k", 0.2405, 0.0763, 0.3725]]}}, "notes_on_the_results": {"notes": ["The states at the Fermi level are averaged over about 0.1 eV. Its bands overlap so little that this average may be what gives it most of them, so they and the Sommerfeld coefficient are only rough.", "Through its 8 F, Ca shares corners with 8 Nb. Through its 7 F, Nb shares corners with 4 Ca and 3 Nb.", "The magnetic order is undecided, since the lowest states are too close to rank with confidence.", "Any gap is under 0.05 eV, as the valence and conduction bands touch or nearly do."]}, "run_times": {"relaxation_and_ground_state": ["The learned potential PET-MAD, first guess at the structure, which DFT may not use (28 atoms): 18 s on 4 vCPUs (AMD EPYC).", "r²SCAN single point (28 atoms, 3×3×3 k-mesh, spin-polarised): 20 s on 4 vCPUs (AMD EPYC).", "r²SCAN single point, 12 runs: from 9 s (28 atoms, 96 k-points, light settings) to 61 s (28 atoms, 96 k-points, spin-polarised, light settings) on 16 vCPUs (AMD EPYC), summing to 5.6 min.", "r²SCAN relaxation (28 atoms, 96 k-points, spin-polarised, 6 steps): 28 s on 16 vCPUs (AMD EPYC).", "r²SCAN single point with band energies, 4 runs (28 atoms, 256 k-points, spin-polarised): from 35 s (bands at 18 k-points) to 84 s (bands at 131 k-points) on 16 vCPUs (AMD EPYC), summing to 3.2 min.", "Together these used 2.5 vCPU-hours."]}}